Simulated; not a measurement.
{"formula": "SrPd4Ag", "space_group": "F-43m", "property": "relaxed structure and formation energy", "method": {"name": "r²SCAN", "program": "dft", "known_error": "On alloys and other crystals with few anions or none in our tests, it missed measured formation enthalpies by 0.05 eV per atom and volumes by 1.5% on average. Its competing phases and elements may have used any of our builds. Put on one zero, their energies agreed within 0.13 meV per atom in nine of ten, but about one magnetic run in fifty ended in another state."}, "notes": ["A learned potential took the relaxation's first steps, and DFT finished it. No distortion of lower symmetry was looked for, except any that an order of spins or orbitals brings, so the crystal may be unstable against one.", "The hull is built from a list of measured and predicted phases of these elements, in the same method. Most of those were relaxed by a learned potential and then loosely by DFT, which in a few left the potential's cell as it was.", "In our tests the cohesive energies of 22 transition metals missed by 0.4 eV per atom on average, and a compound carries its elements' errors in proportion.", "The states at the Fermi level are averaged over about 0.1 eV.", "The formation energy is relative to fcc Sr (ferromagnetic in r²SCAN, unlike the real metal; the moments lower that metal by about 8 meV per Sr atom), fcc Pd (ferromagnetic in r²SCAN, unlike the real metal; the moments lower that metal by about 10 meV per Pd atom) and fcc Ag.", "Our list of phases has no other structure of this formula, so none was compared."], "values": {"formation_energy_eV_per_atom": -0.343, "energy_above_hull_meV_per_atom": 43, "cohesive_energy_eV_per_atom": 3.85, "band_gap_eV": 0.0, "states_at_fermi_level_per_eV_per_atom": 0.6, "unenhanced_sommerfeld_coefficient_mJ_per_K2_per_mol_of_atoms": 1.42, "density_g_per_cm3": 9.32, "volume_Å3_per_atom": 18.44, "magnetic_order": "none", "dimensions_of_bonding": 3, "is_polar": false, "nearest_neighbours_Å": {"Pd–Pd": 2.68, "Pd–Ag": 3.16, "Sr–Pd": 3.16}, "neighbours": {"Sr": "12 Pd at 3.16 Å and 4 Ag at 3.30 Å", "Pd": "6 Pd (3 at 2.68 and 3 at 2.71 Å), 3 Ag at 3.16 Å and 3 Sr at 3.16 Å [icosahedron]", "Ag": "12 Pd at 3.16 Å and 4 Sr at 3.30 Å"}, "lowest_mixture_of_other_formulas": [{"formula": "Sr2Pd7", "space_group": "R-3m", "share_of_atoms": 0.75, "formation_energy_eV_per_atom": -0.489, "structure_is_from": "Alexandria"}, {"formula": "PdAg3", "space_group": "P4/mmm", "share_of_atoms": 0.143, "formation_energy_eV_per_atom": -0.075, "structure_is_by_analogy": true}, {"formula": "Pd4Ag5", "space_group": "C2/m", "share_of_atoms": 0.107, "formation_energy_eV_per_atom": -0.076, "structure_is_from": "Alexandria"}], "energy_above_that_mixture_meV_per_atom": 43}, "structure": {"cell": {"a": 7.621}, "sites": [["Sr", "4a", 0, 0, 0], ["Pd", "16e", 0.6244, 0.6244, 0.6244], ["Ag", "4c", 0.25, 0.25, 0.25]], "relaxed_in": "r²SCAN", "before_relaxation": {"source": "a calculated one from the Alexandria database", "space_group": "F-43m", "cell": {"a": 7.706}, "sites": [["Sr", "4a", 0, 0, 0], ["Pd", "16e", 0.6246, 0.6246, 0.6246], ["Ag", "4c", 0.25, 0.25, 0.25]]}}, "notes_on_the_results": {"notes": ["No lower state came from starting with parallel or opposed spins."]}, "run_times": {"relaxation_and_ground_state": ["The learned potential PET-MAD, first guess at the structure, which DFT may not use (6 atoms): 11 s on 4 vCPUs (AMD EPYC).", "r²SCAN single point, 10 runs: from 5 s (6 atoms, 7×7×7 k-mesh, light settings) to 31 s (12 atoms, 216 k-points, spin-polarised, light settings) on 4 vCPUs (AMD EPYC), summing to 2.2 min.", "r²SCAN single point, 2 runs (12 atoms, spin-polarised, light settings): 11 s (256 k-points) and 17 s (216 k-points) on 16 vCPUs (AMD EPYC).", "r²SCAN relaxation (6 atoms, 7×7×7 k-mesh, 4 steps): 10 s on 4 vCPUs (AMD EPYC).", "r²SCAN single point with band energies (6 atoms, 432 k-points, bands at 72 k-points): 12 s on 4 vCPUs (AMD EPYC).", "Together these used 18 vCPU-minutes."]}}